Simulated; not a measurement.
{"formula": "FeP3", "space_group": "P-1", "property": "band gap", "method": {"name": "HSE06, without phonons or spin–orbit coupling, but for the values that name the coupling", "program": "dft", "known_error": "In our tests on eight compounds of Cr, Fe, Co or Ni without moments, HSE06's gap was always wider than the measured one, by 0.5 to 2.3 eV, about as much as it lay above plain r²SCAN's."}, "notes": ["If this gap lies between the filled and the empty d levels of Fe, HSE06 may overstate it, since in pyrite it sets such levels over 1 eV farther apart than GW does (Zhang and Jiang, 2021, Front. Chem. 9, 747972).", "HSE06's band edges were sought on its k-mesh, at points where the ground state's bands lie at or near their edges, and where its own levels pointed to a narrower gap. So a place that symmetry doesn't fix is usually taken from those bands, and is only rough.", "Coordinates of k are in the reciprocal axes of the conventional cell.", "The remaining notes are on the crystal's structure and ground state.", "r²SCAN puts the magnetic metals Cr, Fe and Co too low in energy beside many of their compounds, so one that has been made can seem unstable, most of all where that element is among its competing phases."], "structure": {"cell": {"a": 5.659, "b": 5.735, "c": 7.854, "alpha": 111.43, "beta": 97.2, "gamma": 106.74}, "sites": [["Fe", "2i", 0.2236, 0.0878, 0.4576], ["Fe", "2i", 0.2737, 0.803, 0.8716], ["P", "2i", 0.1482, 0.3711, 0.1554], ["P", "2i", 0.1708, 0.0615, 0.7262], ["P", "2i", 0.1893, 0.5059, 0.5648], ["P", "2i", 0.3027, 0.4795, 0.9427], ["P", "2i", 0.3312, 0.0897, 0.1783], ["P", "2i", 0.3539, 0.7395, 0.4163]], "relaxed_in": "r²SCAN", "starting_structure": "a guess, made by putting other elements into another crystal's structure, and relaxing or resizing it with learned potentials"}, "values": {"band_gap_eV": 1.85, "gap_type": "indirect", "valence_top_at": "zone-boundary point k = (0.5, −0.5, 0)", "conduction_bottom_at": "near k = (0.22, −0.37, 0)", "least_direct_gap_eV": 1.99, "least_direct_gap_at": "near k = (0.2, −0.4, 0.13)", "band_gap_with_spin_orbit_eV": 1.85}, "ground_state": {"method": "r²SCAN", "program": "dft", "energy_above_hull_meV_per_atom": 28, "band_gap_eV": 0.9, "magnetic_order": "none"}, "notes_on_the_results": {"notes": ["Spin–orbit coupling doesn't change the gap in r²SCAN on this structure, and so is taken not to change HSE06's."]}, "run_times": {"this_property": ["HSE06 single point with band energies (16 atoms, 75 k-points, bands at 10 k-points): 45 s on 16 vCPUs (AMD EPYC).", "r²SCAN+SOC single point with band energies (16 atoms, 75 k-points, with a search for the band edges over many further k-points): 17 s on 16 vCPUs (AMD EPYC).", "Together these used 17 vCPU-minutes.", "Of these, the runs added for a study of the band edges with spin–orbit coupling (methods run: r²SCAN+SOC) used 4.5 vCPU-minutes.", "A calculation may also rest on runs that weren't added for it."]}}